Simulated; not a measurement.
{"step": "HCl* + O* → OH* + Cl*", "face": "Ru(0001)", "about": "Part of a network of reactions for the thermal atomic layer deposition of Ru on itself. The slab was cut from the crystal at rev-vdW-DF2's lattice (a = 2.711, c = 4.276 Å), and is 6.4 Å thick, with its lowest 50% of atoms held. In rev-vdW-DF2's tests of this slab with Cl, CO and an adatom, a finer k-mesh than the energies' moved an energy of adsorption by up to 0.01 eV (0.5%), a wider cell (where the site was the same) by 0.01 eV (0.6%), and more held layers by 0.07 eV (3.3%), where the percentages are of those energies' mean size.", "method": "Plane-wave PAW DFT in our DFT code. rev-vdW-DF2 made the structures and vibrations, from starts that learned potentials proposed, and r²SCAN+rVV10, optB88-vdW and RPBE are single points on those structures. optB88-vdW is close kin to rev-vdW-DF2, so their agreement shows little, and RPBE has no dispersion, so it binds large fragments too weakly. A star marks what is adsorbed. Each fragment is alone in its cell on a clean face, where a film that grows is crowded and rough. Energies are electronic, with no zero-point energy unless they say so. The slab is Ru64, with its lowest 32 atoms held, in a cell of 1.02 nm² by 22.5 Å, with a dipole correction. Its k-mesh is 2×2 shifted for structures and 3×3 shifted for energies, which are extrapolated from a Gaussian smearing of 0.2 eV. Each energy had a search for lower electronic states. rev-vdW-DF2's also tested for a magnet, and the other methods have spin only where it found one. Wavenumbers are with the slab held still, so by the reduced mass the stretch of a bond to one of its atoms is too low, by up to about half where that atom is much the lighter. Reactants and products are each at their lowest found, and apart, from runs that aren't among those timed here. Atoms count as bonded within 1.22 times the sum of their covalent radii plus 0.1 Å, and hollows of different stacking aren't told apart.", "search": "The learned potential PET-MAD began 18 scans and 40 guesses with the bonds half made, and refined the lowest, which it also tried at 24 other places. Another learned potential climbed from 32 copies of the lowest tops. DFT tried 2 of the lowest paths, and a lower one may exist. Moves between sites and conformers are taken to be faster than the step. One calculator jumped between all these structures, which is the likely cause of any warning on its trajectory's energy.", "known_errors": ["Against 15 barriers of small molecules on Ru, Rh, Ir and NiAl, derived from measurements (three are those of functionals that match molecular beams, one of them RPBE), the mean absolute error was 0.41 eV (46% of the mean size) in rev-vdW-DF2, 0.50 (55%) in r²SCAN+rVV10, 0.35 (39%) in optB88-vdW and 0.16 (18%) in RPBE. On average rev-vdW-DF2 put the 7 from the gas 0.56 eV (77%) too low, the 5 splittings on the surface 0.29 eV (31%) too low and the 3 recombinations 0.28 eV (22%) too high. In rev-vdW-DF2, 29 differences between them of over 0.2 eV (0.87 on average) were 58% off, and 86% had the right sign. So rev-vdW-DF2 missed our pass mark (0.2 eV and 25%, with differences under 50% off and 85% right in sign). RPBE met it. Trends between faces are barely tested. No measured case had a halogen, a precursor or a large ligand, or was on Mo or a silicide.", "A random 162 steps were searched again on PET-MAD alone, about three times as hard and from another seed. In rev-vdW-DF2 its top was over 0.1 eV lower (about 14% of a typical barrier) in 24, and that much higher in 11. Only 10 of the lower ones were converged saddles that lead to the products, and those were at most 0.5 eV lower.", "As a test of the program alone, VASP made r²SCAN+rVV10 single points on the same structures for 1099 steps of smaller fragments without spin. Its barriers differed from our DFT code's by a mean 0.004 eV (0.6% of their mean size), and by at most 0.03."], "outcome": "The top is a saddle that was converged on DFT's forces, with a negative curvature along its mode. DFT relaxations from its two sides gave the structures before and after it. Those could stop at 0.05 eV/Å, so either may be a shelf and no true minimum.", "top_above_the_reactants_eV": {"rev-vdW-DF2": -0.1, "r²SCAN+rVV10": -0.09, "optB88-vdW": -0.09, "RPBE": -0.04, "range": "0.06 eV, of values near zero (0.01 eV without RPBE)"}, "reaction_energy_eV": {"rev-vdW-DF2": -1.27, "r²SCAN+rVV10": -1.38, "optB88-vdW": -1.22, "RPBE": -1.12, "range": "0.26 eV, 21% of their mean size (0.16 eV without RPBE)", "signs": "agree"}, "rates": {"about": "By transition-state theory, at kT/h over the highest in free energy of the top and the two sides, with no tunnelling, diffusion or count of equivalent paths. Where two fragments meet, a constant is per site, and is to be multiplied by both coverages. The adsorbate's atoms vibrate harmonically on a rigid slab, with imaginary modes and those under 50 cm⁻¹ raised to that, which understates the entropy of what is loosely bound.", "°C": [200, 300, 400], "forward": {"rev-vdW-DF2_zero_point_change_to_the_top_eV": -0.03, "rev-vdW-DF2_prefactor_over_the_top_at_300_°C_per_s": "4.0e+11", "log10_rate_constant_per_s": {"rev-vdW-DF2": [13.0, 12.7, 12.5], "r²SCAN+rVV10": [12.9, 12.7, 12.5], "optB88-vdW": [12.9, 12.6, 12.5], "RPBE": [12.3, 12.2, 12.1], "range": [0.7, 0.5, 0.4], "range_without_RPBE": [0.1, 0.1, 0.0]}}, "backward": {"rev-vdW-DF2_zero_point_change_to_the_top_eV": -0.12, "rev-vdW-DF2_prefactor_over_the_top_at_300_°C_per_s": "5.5e+12", "log10_rate_constant_per_s": {"rev-vdW-DF2": [1.4, 3.4, 4.8], "r²SCAN+rVV10": [0.3, 2.5, 4.0], "optB88-vdW": [1.9, 3.8, 5.1], "RPBE": [2.5, 4.3, 5.5], "range": [2.2, 1.8, 1.5], "range_without_RPBE": [1.6, 1.3, 1.1]}}}, "in_rev-vdW-DF2": {"apart": {"HCl*": "Cl to 1 Ru", "O*": "O to 3 Ru", "Cl*": "Cl to 3 Ru", "OH*": "O to 3 Ru"}, "along_the_path": {"before": {"eV_against_the_top_on_the_structures_mesh": -0.01, "parting_Cl1–H2_Å": 1.33, "forming_H2–O3_Å": 1.88, "bonded": "Cl to 1 Ru; O to 3 Ru"}, "top": {"eV_against_the_top_on_the_structures_mesh": 0.0, "parting_Cl1–H2_Å": 1.41, "forming_H2–O3_Å": 1.52, "bonded": "Cl to 1 Ru; O to 3 Ru"}, "after": {"eV_against_the_top_on_the_structures_mesh": -1.0, "parting_Cl1–H2_Å": 3.43, "forming_H2–O3_Å": 0.98, "bonded": "Cl to 3 Ru; O to 2 Ru"}}, "at_the_top": {"bonds_to_the_slab_Å": {"Cl1–Ru(s)": [2.54], "O3–Ru(s)": [2.04, 2.05, 2.1]}, "own_bonds_Å": {"Cl1–H2": 1.41}, "bader_charge_e": -0.9, "bader_charges_e": {"Cl1": -0.38, "H2": 0.43, "O3": -0.95}, "work_function_eV": {"clean": 5.3, "with_it": 5.17}, "d_band_centre_of_the_bonded_atoms_when_clean_eV": -1.46, "largest_move_of_a_slab_atom_Å": 0.09, "wavenumbers_cm-1": "248i 67 130 209 329 411 702 751 1471", "structure_Å": "Cl1 0.00 0.00 2.54; H2 0.00 1.37 2.24; O3 0.01 2.57 1.30; Ru(s) 0.00 -0.50 0.05; Ru(s) -1.44 1.86 0.03; Ru(s) 1.44 1.86 0.03; Ru(s) 0.00 4.27 0.08"}}, "notes": ["In rev-vdW-DF2, r²SCAN+rVV10, optB88-vdW, RPBE the top lies below the reactants or the products, so the barrier is only the rise to the higher of those."], "notes_on_the_results": {"doubts": ["The minimum just before the top, with the reactants side by side, lies 0.11 eV below them apart, so the barrier from there is that much higher."]}, "run_times": ["a search for a fragment's poses with the learned potential PET-MAD (66 atoms): 140 s on 16 vCPUs (AMD EPYC).", "a search for a step's saddles with the learned potential PET-MAD (67 atoms): 1,039 s on 16 vCPUs (AMD EPYC).", "rev-vdW-DF2 search for a saddle and its ends in our DFT code, with the learned potential PET-MAD choosing the steps (67 atoms): 1,663 s on 16 vCPUs (AMD EPYC).", "rev-vdW-DF2 relaxation of a slab in our DFT code (64 atoms): 29 s on 16 vCPUs (AMD EPYC).", "rev-vdW-DF2 single point on a slab in our DFT code, with a search for lower electronic states, 3 runs (64 to 67 atoms): 16 to 310 s each on 16 vCPUs (AMD EPYC).", "r²SCAN+rVV10 single point on a slab in our DFT code, with a search for lower electronic states, 2 runs (64 to 67 atoms): 130 to 177 s each on 16 vCPUs (AMD EPYC).", "optB88-vdW single point on a slab in our DFT code, with a search for lower electronic states, 2 runs (64 to 67 atoms): 32 to 65 s each on 16 vCPUs (AMD EPYC).", "RPBE single point on a slab in our DFT code, with a search for lower electronic states, 2 runs (64 to 67 atoms): 24 to 56 s each on 16 vCPUs (AMD EPYC).", "searches for saddles and their ends with a learned potential, and not DFT (67 atoms): 34 s on one shared H100.", "rev-vdW-DF2 force constants of an adsorbate by finite differences in our DFT code (67 atoms): 292 s on 16 vCPUs (AMD EPYC)."]}